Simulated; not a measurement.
{"formula": "Zn3As2O6", "space_group": "P2_1/c", "property": "band gap", "method": {"name": "HSE06, without phonons or spin–orbit coupling, but for the values that name the coupling", "program": "dft", "known_error": "In our tests on crystals other than halides to which it gave 4 to 6 eV, HSE06 missed 14 measured band gaps by 0.4 eV on average, nearly always too narrow, and 28 edges of absorption by as much, either way."}, "values": {"band_gap_eV": 5.15, "gap_type": "direct", "valence_top_at": "Γ", "conduction_bottom_at": "Γ", "least_direct_gap_eV": 5.15, "band_gap_with_spin_orbit_eV": 5.15}, "structure": {"cell": {"a": 8.292, "b": 5.185, "c": 15.912, "beta": 97.62}, "sites": [["Zn", "4e", 0.0116, 0.0388, 0.3107], ["Zn", "4e", 0.1098, 0.1182, 0.0683], ["Zn", "4e", 0.3694, 0.1368, 0.241], ["As", "4e", 0.2407, 0.5301, 0.37], ["As", "4e", 0.3314, 0.6236, 0.1077], ["O", "4e", 0.0852, 0.6797, 0.2983], ["O", "4e", 0.1136, 0.0179, 0.9494], ["O", "4e", 0.1377, 0.0263, 0.6064], ["O", "4e", 0.2213, 0.2163, 0.3241], ["O", "4e", 0.2751, 0.5687, 0.6449], ["O", "4e", 0.4254, 0.4921, 0.2054]], "relaxed_in": "r²SCAN", "starting_structure": "a measured one from the Crystallography Open Database"}, "ground_state": {"method": "r²SCAN", "program": "dft", "energy_above_hull_meV_per_atom": 0, "band_gap_eV": 4.17, "magnetic_order": "none"}, "notes_on_the_results": {"notes": ["Spin–orbit coupling doesn't change the gap in r²SCAN on this structure, and so is taken not to change HSE06's."]}, "run_times": {"this_property": ["HSE06 single point with band energies (44 atoms, 8 k-points, bands at 5 k-points): 34 s on 16 vCPUs (Intel Xeon 6975P-C).", "r²SCAN+SOC single point with band energies (44 atoms, 18 k-points, with a search for the band edges over many further k-points): 53 s on 16 vCPUs (AMD EPYC).", "Together these used 23 vCPU-minutes.", "Of these, the runs added for a study of the band edges with spin–orbit coupling (methods run: r²SCAN+SOC) used 14 vCPU-minutes.", "A calculation may also rest on runs that weren't added for it."]}}